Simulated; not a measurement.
{"series": "Permittivity and gap: perovskite BaZrO₃ with 2 M for Ba and 1 Ba vacancy in 8 formula units, in the lowest arrangement found, stress-free", "what_changes": "M", "about": "These values are gathered from the members' own records, and the series may have further members that aren't given here. A pair of members is compared in the methods that have both. The methods disagree on it if two put it in opposite orders, each by more than any stated margin, and it's otherwise too close to tell if one is within that margin. Signs are counted likewise. A percentage is null where the mean size is within the margin. Agreement between methods doesn't show that they're right.", "quantities": [{"quantity": "1000 over the mean static permittivity", "methods_and_checks": ["DFT in VASP at 0 K, in small ordered cells, from structures that the learned potential PET-MAD proposed. Each functional has its own relaxations. A ferroelectric cell's permittivity is that of one frozen domain. So a dopant or strain that makes it more polar can lower it here, and yet raise it at room temperature, by bringing the Curie point nearer. No such permittivity has a check against measurements. Of the checks against measurements that bear on such cells, r²SCAN+rVV10 passed 2 and missed 1, as the members' records say. It missed the check of changes with doping and alloying. A doped cell is one arrangement in one shape of cell, either of which can decide the sign of a change."], "members": [{"member": "Bi", "note": "By formal charges, its ions' shifts give a polarisation in µC/cm² of 26.7 in r²SCAN+rVV10, 27.1 in PBEsol and 26.8 in the LDA. Its own record lists a doubt.", "r²SCAN+rVV10": 36.0, "PBEsol": 32.7, "LDA": 34.5}, {"member": "Gd", "note": "As the cell repeats, its added Gd atoms form endless rows of sites under 4 Å apart. By formal charges, its ions' shifts give a polarisation in µC/cm² of 18.2 in r²SCAN+rVV10, 19.7 in PBEsol and 19.7 in the LDA. Its own record lists a doubt.", "r²SCAN+rVV10": 32.3, "PBEsol": 30.7, "LDA": 33.7}, {"member": "La", "note": "As the cell repeats, its added La atoms form endless rows of sites under 4 Å apart. By formal charges, its ions' shifts give a polarisation in µC/cm² of 5.5 in r²SCAN+rVV10, 7.7 in PBEsol and 7.3 in the LDA. Its own record lists a doubt.", "r²SCAN+rVV10": 22.5, "PBEsol": 22.8, "LDA": 25.4}, {"member": "Nd", "note": "As the cell repeats, its added Nd atoms form endless rows of sites under 4 Å apart. By formal charges, its ions' shifts give a polarisation in µC/cm² of 14.5 in r²SCAN+rVV10, 16.4 in PBEsol and 16.3 in the LDA. Its own record lists a doubt.", "r²SCAN+rVV10": 28.0, "PBEsol": 27.3, "LDA": 29.1}, {"member": "Y", "note": "As the cell repeats, its added Y atoms form endless rows of sites under 4 Å apart. By formal charges, its ions' shifts give a polarisation in µC/cm² of 18.8 in r²SCAN+rVV10, 20.3 in PBEsol and 20.3 in the LDA. Its own record lists a doubt.", "r²SCAN+rVV10": 32.7, "PBEsol": 30.9, "LDA": 34.1}], "agreement": {"margin": 0.5, "all methods": {"on_each_member's_sign": {"agree": 5, "disagree": 0}, "on_each_pair's_order": {"agree": 8, "disagree": 0, "too_close_to_tell": 2}}, "PBEsol against r²SCAN+rVV10": {"on_each_member's_sign": {"agree": 5, "disagree": 0}, "on_each_pair's_order": {"agree": 9, "disagree": 0, "too_close_to_tell": 1}, "mean_difference": -1.42, "mean_absolute_difference_as_percent_of_the_mean_size": 5.1, "mean_absolute_difference_in_changes_between_members_as_percent_of_their_mean_size": 26.2}, "LDA against r²SCAN+rVV10": {"on_each_member's_sign": {"agree": 5, "disagree": 0}, "on_each_pair's_order": {"agree": 8, "disagree": 0, "too_close_to_tell": 2}, "mean_difference": 1.06, "mean_absolute_difference_as_percent_of_the_mean_size": 5.5, "mean_absolute_difference_in_changes_between_members_as_percent_of_their_mean_size": 28.7}}}, {"quantity": "the permittivity between fields of ±1 MV/cm along the most polarisable axis", "methods_and_checks": ["DFT in VASP at 0 K, in small ordered cells, from structures that the learned potential PET-MAD proposed. Each functional has its own relaxations. For such cells it has no check against measurements. A doped cell is one arrangement in one shape of cell, either of which can decide the sign of a change."], "members": [{"member": "Bi", "note": "Its own record lists a doubt.", "r²SCAN+rVV10": 28.3, "PBEsol": 31.9, "LDA": 30.4}, {"member": "Gd", "note": "As the cell repeats, its added Gd atoms form endless rows of sites under 4 Å apart. Its own record lists a doubt.", "r²SCAN+rVV10": 32.9, "PBEsol": 34.9, "LDA": 31.6}, {"member": "La", "note": "As the cell repeats, its added La atoms form endless rows of sites under 4 Å apart. Its own record lists a doubt.", "r²SCAN+rVV10": 62.2, "PBEsol": 58.9, "LDA": 52.4}, {"member": "Nd", "note": "As the cell repeats, its added Nd atoms form endless rows of sites under 4 Å apart. Its own record lists a doubt.", "r²SCAN+rVV10": 41.5, "PBEsol": 42.3, "LDA": 40.4}, {"member": "Y", "note": "As the cell repeats, its added Y atoms form endless rows of sites under 4 Å apart. Its own record lists a doubt.", "r²SCAN+rVV10": 32.8, "PBEsol": 35.1, "LDA": 31.4}], "agreement": {"margin": 1.6, "all methods": {"on_each_member's_sign": {"agree": 5, "disagree": 0}, "on_each_pair's_order": {"agree": 7, "disagree": 0, "too_close_to_tell": 3}}, "PBEsol against r²SCAN+rVV10": {"on_each_member's_sign": {"agree": 5, "disagree": 0}, "on_each_pair's_order": {"agree": 9, "disagree": 0, "too_close_to_tell": 1}, "mean_difference": 1.08, "mean_absolute_difference_as_percent_of_the_mean_size": 6.1, "mean_absolute_difference_in_changes_between_members_as_percent_of_their_mean_size": 20.0}, "LDA against r²SCAN+rVV10": {"on_each_member's_sign": {"agree": 5, "disagree": 0}, "on_each_pair's_order": {"agree": 7, "disagree": 0, "too_close_to_tell": 3}, "mean_difference": -2.3, "mean_absolute_difference_as_percent_of_the_mean_size": 7.9, "mean_absolute_difference_in_changes_between_members_as_percent_of_their_mean_size": 31.5}}}, {"quantity": "the gap, in eV", "methods_and_checks": ["DFT in VASP at 0 K, in small ordered cells, from structures that the learned potential PET-MAD proposed. Each functional has its own relaxations, but for the hybrids and any G₀W₀, which are on the r²SCAN+rVV10 structures. Of the checks against measurements that bear on such cells, HSE06 passed 1 and missed none, as the members' records say. A doped cell is one arrangement in one shape of cell, either of which can decide the sign of a change."], "members": [{"member": "Bi", "note": "Its own record lists a doubt.", "r²SCAN+rVV10": 3.99, "PBEsol": 3.48, "LDA": 3.53, "HSE06": 5.0, "dielectric-dependent hybrid": 5.31}, {"member": "Gd", "note": "As the cell repeats, its added Gd atoms form endless rows of sites under 4 Å apart. Its own record lists a doubt.", "r²SCAN+rVV10": 4.04, "PBEsol": 3.52, "LDA": 3.53, "HSE06": 5.08, "dielectric-dependent hybrid": 5.43}, {"member": "La", "note": "As the cell repeats, its added La atoms form endless rows of sites under 4 Å apart. Its own record lists a doubt.", "r²SCAN+rVV10": 4.05, "PBEsol": 3.53, "LDA": 3.54, "HSE06": 5.08, "dielectric-dependent hybrid": 5.4}, {"member": "Nd", "note": "As the cell repeats, its added Nd atoms form endless rows of sites under 4 Å apart. Its own record lists a doubt.", "r²SCAN+rVV10": 4.04, "PBEsol": 3.53, "LDA": 3.54, "HSE06": 5.06, "dielectric-dependent hybrid": 5.4}, {"member": "Y", "note": "As the cell repeats, its added Y atoms form endless rows of sites under 4 Å apart. Its own record lists a doubt.", "r²SCAN+rVV10": 4.03, "PBEsol": 3.51, "LDA": 3.51, "HSE06": 5.07, "dielectric-dependent hybrid": 5.43}], "agreement": {"margin": 0.02, "all methods": {"on_each_member's_sign": {"agree": 5, "disagree": 0}, "on_each_pair's_order": {"agree": 0, "disagree": 2, "too_close_to_tell": 8}}, "PBEsol against r²SCAN+rVV10": {"on_each_member's_sign": {"agree": 5, "disagree": 0}, "on_each_pair's_order": {"agree": 4, "disagree": 0, "too_close_to_tell": 6}, "mean_difference": -0.516, "mean_absolute_difference_as_percent_of_the_mean_size": 12.8, "mean_absolute_difference_in_changes_between_members_as_percent_of_their_mean_size": 23.1}, "LDA against r²SCAN+rVV10": {"on_each_member's_sign": {"agree": 5, "disagree": 0}, "on_each_pair's_order": {"agree": 0, "disagree": 0, "too_close_to_tell": 10}, "mean_difference": -0.5, "mean_absolute_difference_as_percent_of_the_mean_size": 12.4, "mean_absolute_difference_in_changes_between_members_as_percent_of_their_mean_size": 100.0}, "HSE06 against r²SCAN+rVV10": {"on_each_member's_sign": {"agree": 5, "disagree": 0}, "on_each_pair's_order": {"agree": 4, "disagree": 0, "too_close_to_tell": 6}, "mean_difference": 1.03, "mean_absolute_difference_as_percent_of_the_mean_size": 25.5, "mean_absolute_difference_in_changes_between_members_as_percent_of_their_mean_size": 61.5}, "dielectric-dependent hybrid against r²SCAN+rVV10": {"on_each_member's_sign": {"agree": 5, "disagree": 0}, "on_each_pair's_order": {"agree": 4, "disagree": 0, "too_close_to_tell": 6}, "mean_difference": 1.36, "mean_absolute_difference_as_percent_of_the_mean_size": 33.8, "mean_absolute_difference_in_changes_between_members_as_percent_of_their_mean_size": 153.8}}}]}